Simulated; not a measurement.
{"formula": "Sr2Pb2HoCu3O8", "space_group": "P2_1/c", "property": "electric field gradients and quadrupole couplings", "method": {"name": "r²SCAN+U (U = 3 eV on Cu)", "program": "our DFT code", "known_error": "In our tests on 74 crystals, none a known magnet or with a U, 83 quadrupole couplings lay typically 10% from the measured ones, but small ones can be far off, and in four salts with nearly degenerate d orbitals Fe's Mössbauer splittings were mostly 1.6 to 3 times too large."}, "notes": ["The gradients are for atoms at rest. Vzz is the tensor's principal value of largest size. A coupling is the size of eQVzz/h, for the isotope's tabulated quadrupole moment Q (Stone, IAEA, INDC(NDS)-0833, 2021). A site's number counts its element's sites in the structure's order.", "Spin–orbit coupling is left out, which can move the gradients at and beside Pb. In our tests it moved some heavy elements' by next to nothing, and Bi's in Bi₂Se₃ by over half.", "We haven't compared a gradient at Pb with measurement, so the known error doesn't cover it.", "The gradients are those of the magnetic state, whose order, uneven filling of the orbitals or slight distortion can give a site a gradient or an asymmetry that the structure's symmetry forbids. Where it makes a site's atoms differ, the largest is given. An NQR line leaves out the hyperfine field of that order, which would split it.", "Any hyperfine field from the 4f moments of Ho is left out.", "The remaining notes are on the crystal's structure and ground state.", "Ho is calculated as trivalent, with its 4f electrons held in the core, so their moment and levels are left out. Its PAW file is pslibrary's, regenerated with an added f projector that was set by agreement with VASP.", "VASP's runs for spin–orbit coupling didn't start from the ground state's filling of the orbitals, and with a U they may have ended in others.", "In our tests on ten oxides and oxychlorides of divalent Cu, the gap in r²SCAN with a U missed measured ones by 0.4 eV on average, and was from 1.0 too narrow to 0.4 too wide.", "The ground state's values with spin–orbit coupling are our DFT code's without it, plus the changes that VASP finds in r²SCAN+U, since our DFT code can't add it with our PAW files that hold 4f electrons in the core.", "r²SCAN+U can choose the wrong magnetic order, or give one to a crystal that really has none.", "Where Cu is beyond divalent, the gap and the moments can be false: r²SCAN with a U gave both to LaCuO₃, whose films are paramagnetic metals (Wang et al., arXiv:2504.07369, 2025)."], "caution": "Some of these results are doubtful; see the notes after them.", "structure": {"cell": {"a": 15.731, "b": 5.421, "c": 5.381, "beta": 90.47}, "sites": [["Sr", "4e", 0.219, 0.0009, 0.0063], ["Pb", "4e", 0.3871, 0.0063, 0.4945], ["Ho", "2a", 0, 0, 0], ["Cu", "2b", 0.5, 0, 0], ["Cu", "4e", 0.1039, 0.5005, 0.0026], ["O", "4e", 0.0897, 0.7501, 0.2522], ["O", "4e", 0.0916, 0.25, 0.2522], ["O", "4e", 0.2498, 0.5091, 0.0065], ["O", "4e", 0.3847, 0.0708, 0.0549]], "relaxed_in": "r²SCAN+U (U = 3 eV on Cu)", "starting_structure": "a calculated one from the Open Quantum Materials Database"}, "values": {"sites": {"Sr": {"Vzz_1e21_V_per_m2": -0.82, "asymmetry": 0.87, "isotope": "87Sr", "quadrupole_coupling_size_MHz": 6.05, "highest_NQR_line_MHz": 0.944}, "Pb": {"Vzz_1e21_V_per_m2": -47.6, "asymmetry": 0.37}, "Ho": {"Vzz_1e21_V_per_m2": null}, "Cu1": {"Vzz_1e21_V_per_m2": -12.3, "asymmetry": 0.12, "Vzz_axis": "towards a neighbouring O", "isotope": "63Cu", "quadrupole_coupling_size_MHz": 65.2, "highest_NQR_line_MHz": 32.7}, "Cu2": {"Vzz_1e21_V_per_m2": -10.1, "asymmetry": 0.02, "Vzz_axis": "along a", "isotope": "63Cu", "quadrupole_coupling_size_MHz": 53.7, "highest_NQR_line_MHz": 26.8}, "O1": {"Vzz_1e21_V_per_m2": 9.07, "asymmetry": 0.21, "isotope": "17O", "quadrupole_coupling_size_MHz": 5.62, "highest_NQR_line_MHz": 1.67}, "O2": {"Vzz_1e21_V_per_m2": 9.07, "asymmetry": 0.21, "isotope": "17O", "quadrupole_coupling_size_MHz": 5.61, "highest_NQR_line_MHz": 1.67}, "O3": {"Vzz_1e21_V_per_m2": 5.75, "asymmetry": 0.05, "isotope": "17O", "quadrupole_coupling_size_MHz": 3.56, "highest_NQR_line_MHz": 1.07}, "O4": {"Vzz_1e21_V_per_m2": -2.61, "asymmetry": 0.76, "isotope": "17O", "quadrupole_coupling_size_MHz": 1.62, "highest_NQR_line_MHz": 0.445}}}, "ground_state": {"method": "r²SCAN+U", "program": "our DFT code", "energy_above_hull_meV_per_atom": 5, "magnetic_order_without_4f_moments": "antiferromagnetic"}, "notes_on_the_results": {"notes": ["In 10²¹ V/m², Vzz comes out as −4.26 (asymmetry 0.12) at Ho. That isn't given as a value, since the 4f electrons are frozen as a round shell, which leaves out their own gradient.", "By Löwdin's projections, Cu1's d orbitals hold 9.71 electrons, and dxy + dx²−y² − (dxz + dyz)/2 − dz² is +0.22, with z along the axis of Vzz; Cu2's d orbitals hold 9.32 electrons, and dxy + dx²−y² − (dxz + dyz)/2 − dz² is −0.55, with z along the axis of Vzz. These counts move charge from anions to cations, so they compare only between sites with like neighbours, and to about 0.03 electron. A positive imbalance makes Vzz more positive, but uneven p orbitals, which aren't counted, often outweigh it.", "Where the asymmetry is near 1, Vzz's sign and axis say little.", "The remaining notes are on the crystal's structure and ground state.", "The electrons with a U may settle in several states, and this is the lowest that a search found in this cell."]}, "run_times": {"this_property": ["Our DFT code, r²SCAN+U single point with electric field gradients (32 atoms, 100 k-points, spin-polarised): 2.4 min on 16 vCPUs (AMD EPYC).", "Our DFT code, r²SCAN+U single point (32 atoms, 100 k-points, spin-polarised): 2.9 min on 16 vCPUs (AMD EPYC).", "Together these used 85 vCPU-minutes."]}}